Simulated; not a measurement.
{"formula": "Mg4NiAg2", "space_group": "R-3m", "property": "electric field gradients and quadrupole couplings", "method": {"name": "r²SCAN", "program": "dft", "known_error": "In our tests on 74 crystals, 83 quadrupole couplings of various elements lay typically 10% from the measured ones, and within 25% four times in five, though small ones can be far off."}, "notes": ["The gradients are for atoms at rest. Vzz is the tensor's principal value of largest size. A coupling is the size of eQVzz/h, for the isotope's tabulated quadrupole moment Q (Stone, IAEA, INDC(NDS)-0833, 2021). A site's number counts its element's sites in the structure's order."], "caution": "Some of these results are doubtful; see the notes after them.", "structure": {"cell": {"a": 4.514, "c": 22.059}, "sites": [["Mg", "6c", 0, 0, 0.1253], ["Mg", "6c", 0, 0, 0.3754], ["Ni", "3a", 0, 0, 0], ["Ag", "6c", 0, 0, 0.254]], "relaxed_in": "r²SCAN", "starting_structure": "a calculated one from the Alexandria database"}, "values": {"sites": {"Mg1": {"Vzz_1e21_V_per_m2": -1.39, "asymmetry": 0.0, "Vzz_axis": "along c (along its bonds to Ag and Ni)", "isotope": "25Mg", "quadrupole_coupling_size_MHz": 6.7, "highest_NQR_line_MHz": 2.01}, "Mg2": {"Vzz_1e21_V_per_m2": 1.37, "asymmetry": 0.0, "Vzz_axis": "along c (towards a neighbouring Ag)", "isotope": "25Mg", "quadrupole_coupling_size_MHz": 6.59, "highest_NQR_line_MHz": 1.98}, "Ni": {"Vzz_1e21_V_per_m2": null}, "Ag": {"Vzz_1e21_V_per_m2": -0.96, "asymmetry": 0.0}}}, "ground_state": {"method": "r²SCAN", "program": "dft", "energy_above_hull_meV_per_atom": 83, "magnetic_order": "none"}, "notes_on_the_results": {"notes": ["In 10²¹ V/m², Vzz comes out as +0.33 (asymmetry 0.00) at Ni. That isn't given as a value, since it changes much with the k-points.", "At Ag, a coarser mesh of k-points may change the gradient by up to a quarter, or by 0.04 × 10²¹ V/m² where it is small."]}, "run_times": {"this_property": ["r²SCAN single point with electric field gradients (7 atoms, 2,916 k-points): 23 s on 16 vCPUs (Intel Xeon).", "r²SCAN single point with electric field gradients (7 atoms, 1,372 k-points): 27 s on 4 vCPUs (Intel Xeon).", "Together these used 7.9 vCPU-minutes."]}}